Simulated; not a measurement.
{"formula": "RbLuO2", "space_group": "R-3m", "property": "point defect", "of": {"defect": "Rb on Lu's site"}, "method": {"name": "r²SCAN supercell at one k-point, searched from several starting structures in PBEsol, corrected for its size, and set against HSE06's band edges", "program": "VASP 6.6.1, with our DFT code for the band edges and the permittivity, and pydefect 0.10.1 for the correction"}, "notes": ["Charges from 0 to −2 were calculated, in a supercell of 48 atoms whose images lie 9.6 Å apart. There, at one mean-value k-point, away from Γ, VASP relaxed eight defect structures with PBEsol, and then, with r²SCAN, the best at each charge that the defect held. A relaxation stops, often at its first step in the second functional, once it is predicted to gain under 4 meV more in the first or 8 meV in the second, and that gain is counted. One that runs out of steps may have up to 50 meV left. The size correction (after Kumagai and Oba) uses a static permittivity of 9.8 to 16.7 by axis.", "Only the nearest neighbours are listed, so longer bonds may be left out.", "The remaining notes are on the crystal's structure and ground state.", "The gap in r²SCAN is typically 20 to 30% too narrow, by our tests."], "caution": "Some of these results are doubtful; see the notes after them.", "values": {"stable_charges": null, "transition_levels": null, "formation_energy_with_fermi_level_at_valence_band_top_eV": null, "formation_energy_with_fermi_level_in_mid_gap_eV": null}, "structure": {"cell": {"a": 3.4, "c": 19.464}, "sites": [["Rb", "3a", 0, 0, 0], ["Lu", "3b", 0, 0, 0.5], ["O", "6c", 0, 0, 0.2246]], "relaxed_in": "r²SCAN", "starting_structure": "a measured one from the Crystallography Open Database"}, "ground_state": {"method": "r²SCAN", "program": "our DFT code", "energy_above_hull_meV_per_atom": 0, "magnetic_order": "none"}, "notes_on_the_results": {"notes": ["The band edges are HSE06's, by our DFT code, 5.0 eV apart. Aligned by the mean electrostatic potential, HSE06's valence-band top lies 0.94 eV below r²SCAN's, and its conduction-band bottom 0.29 eV above r²SCAN's, whose gap is 3.78 eV with the supercell's settings. Unless it is said below, a deep level stays put while those edges move, so its depth changes by that edge's shift.", "The defect's levels aren't settled, since r²SCAN puts Lu's 4f levels so high that they make much of the valence-band top, and would take a hole that belongs elsewhere.", "What follows is what came out all the same, and none of it is settled. As the Fermi level rises through the gap, the defect's charge goes from 0 to −1, then −2. (0/−1) isn't settled: at a charge of 0, a further hole may well be held like the one before it, but this method can't show by how much. (−1/−2) lies 1.35 eV above the valence-band top and 3.67 eV below the conduction-band bottom. It isn't known whether the defect can turn positive.", "At a charge of −2, it has 6 O at 2.64 Å, where Lu had 6 O at 2.26 Å. At a charge of −1, with one unpaired electron and 83% of the atoms' spin on six O, it has 6 O at 2.62 Å, where Lu had 6 O at 2.26 Å.", "Formation energy, not settled: 0.73 eV with the Fermi level in mid-gap (4.29 eV or less at the valence-band top and −4.29 eV at the conduction-band bottom), under the conditions of growth that favour the defect most, with chemical potentials, counted from the elements at 0 K, of −1.04 eV for Rb and −8.32 eV for Lu, in equilibrium with solid Rb₂O₂ from the Materials Project. Under the conditions that favour it least, it costs 4.04 eV more. Where the energy is below zero, the defect would form until it had moved the Fermi level.", "At a charge of −1 the defect can capture an electron from the conduction-band bottom, which frees 3.67 eV. Its luminescence isn't settled, since its levels aren't, so these numbers are only for information. The atoms then move, by 1.0 amu^½ Å in mass-weighted distance, and give 0.50 eV to phonons, so the emission peaks at 3.17 eV. Of that relaxation, 0.40 eV is the correction for the cell's size, mostly for the ions' polarisation beyond it. The motion and its forces are only those within the cell. By the forces that set off that motion, the phonons' mean energy is 46 meV, and so the Huang–Rhys factor is 11. That makes the band 0.36 eV wide at half its height in the cold, and 0.42 eV at 300 K. The two states' parabolas cross 5.1 eV up, which is the classical barrier to capture without light. Any error in HSE06's gap passes into these energies.", "These further numbers aren't settled. By r²SCAN's own states, at 0, −1 and −2, (0/−1) lies 1.08 eV inside the valence band. A carrier in a wide orbital is counted from its band edge there, and moves with it from r²SCAN to HSE06. The energy of so spread a hole depends on the cell. At its one k-point, the perfect crystal's highest filled level lies 0.14 eV below the valence-band top.", "Another form of this crystal is 2 meV per atom lower, so this one may be unstable to a distortion that this supercell can't hold."], "on_the_method": {"known_error": "This sort of defect wasn't checked systematically, but donors' levels deeper than 0.1 eV were 0.4 eV from measured ones on average, and anion vacancies' 0.6 eV; formation energies were 0.5 eV off for Schottky and Frenkel pairs, nearly all in halides, and a like calculation of neutral oxygen vacancies was 0.8 eV off."}}, "run_times": {"this_property": ["Our DFT code, r²SCAN single point (4 atoms, 196 k-points): 6 s on 4 vCPUs (Intel Xeon).", "Our DFT code, HSE06 single point with band energies (4 atoms, 100 k-points, bands at 1 k-point): 11 s on 16 vCPUs (Intel Xeon).", "Our DFT code, r²SCAN single point with band energies (4 atoms, 432 k-points, bands at 4 k-points): 5 s on 4 vCPUs (Intel Xeon).", "Our DFT code, r²SCAN DFPT Γ-point phonons, permittivity and Born charges with their ground state (4 atoms, 196 k-points, further k-points of its own for the field's response): 21 s on 4 vCPUs (AMD EPYC).", "pydefect, finite-size charge corrections, 13 runs: 2 to 3 s each on 4 vCPUs, summing to 28 s.", "Its runs, timed or not, include those on the perfect crystal, and any on an element, but not those behind its hull of competing phases."]}}